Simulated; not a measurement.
{"formula": "Na2NpSbTe4", "space_group": "P2/m", "property": "electric field gradients and quadrupole couplings", "method": {"name": "r²SCAN+rVV10", "program": "dft", "known_error": "In our tests on 74 crystals, none a known magnet or with a U, 83 quadrupole couplings lay typically 10% from the measured ones, but small ones can be far off, and in four salts with nearly degenerate d orbitals Fe's Mössbauer splittings were mostly 1.6 to 3 times too large."}, "notes": ["The gradients are for atoms at rest. Vzz is the tensor's principal value of largest size. A coupling is the size of eQVzz/h, for the isotope's tabulated quadrupole moment Q (Stone, IAEA, INDC(NDS)-0833, 2021). A site's number counts its element's sites in the structure's order.", "Spin–orbit coupling is left out, which can move the gradients at and beside Np, Sb and Te. In our tests it moved some heavy elements' by next to nothing, and Bi's in Bi₂Se₃ by over half.", "The gradients are those of the magnetic state, whose order, uneven filling of the orbitals or slight distortion can give a site a gradient or an asymmetry that the structure's symmetry forbids. Where it makes a site's atoms differ, the largest is given. An NQR line leaves out the hyperfine field of that order, which would split it.", "The remaining notes are on the crystal's structure and ground state.", "A partly filled 5f shell has several states in r²SCAN, and a calculation can end in one that is up to 0.1 eV per atom above the lowest, with another gap and another ranking of the magnetic orders.", "The ground state's moments on neptunium are the spins alone, without the orbital moments that spin–orbit coupling brings. The real moments on neptunium, and their order, may be quite different, or they may vanish.", "The ground state's two gaps alone don't show whether spin–orbit coupling has inverted the bands.", "With moments on an open 5f shell, the gap in r²SCAN+rVV10 was typically one to two thirds of HSE06's in our tests, both without spin–orbit coupling, which may narrow them.", "With spin–orbit coupling a gap in r²SCAN+rVV10 is usually too narrow, unless the bands are inverted, so it needn't be nearer the real one than the gap without.", "r²SCAN+rVV10 can choose the wrong magnetic order, or give one to a crystal that really has none."], "caution": "Some of these results are doubtful; see the notes after them.", "values": {"sites": {"Na1": {"Vzz_1e21_V_per_m2": -0.092, "asymmetry": 0.12, "isotope": "23Na", "quadrupole_coupling_size_MHz": 0.232, "highest_NQR_line_MHz": 0.116}, "Na2": {"Vzz_1e21_V_per_m2": -0.07, "asymmetry": 0.61, "isotope": "23Na", "quadrupole_coupling_size_MHz": 0.176, "highest_NQR_line_MHz": 0.093}, "Np": {"Vzz_1e21_V_per_m2": null}, "Sb": {"Vzz_1e21_V_per_m2": 3.8, "asymmetry": 0.61, "Vzz_axis": "along a", "isotope": "121Sb", "quadrupole_coupling_size_MHz": 49.8, "highest_NQR_line_MHz": 14.1}, "Te1": {"Vzz_1e21_V_per_m2": 27.2, "asymmetry": 0.01}, "Te2": {"Vzz_1e21_V_per_m2": -27.6, "asymmetry": 0.11}}}, "structure": {"cell": {"a": 7.738, "b": 4.447, "c": 7.862, "beta": 109.04}, "sites": [["Na", "1a", 0, 0, 0], ["Na", "1e", 0.5, 0.5, 0], ["Np", "1f", 0, 0.5, 0.5], ["Sb", "1g", 0.5, 0, 0.5], ["Te", "2m", 0.253, 0, 0.7404], ["Te", "2n", 0.2603, 0.5, 0.2636]], "relaxed_in": "r²SCAN+rVV10", "starting_structure": "a calculated one from the Alexandria database"}, "ground_state": {"method": "r²SCAN+rVV10", "program": "dft", "energy_above_hull_meV_per_atom": 9, "magnetic_order": "antiferromagnetic", "kind_of_order_is_decided_in_this_method": false}, "notes_on_the_results": {"notes": ["In 10²¹ V/m², Vzz comes out as −1.67 (asymmetry 1.00) at Np. That isn't given as a value, since the f shell may be partly filled, and this calculation can't be relied on for which of its orbitals are filled.", "By Löwdin's projections, Sb's p orbital along the axis of Vzz holds 0.83 electrons, and the two across it 0.87 each on average. These counts move charge from anions to cations, so they compare only between sites with like neighbours, and to about 0.03 electron. In our tests an imbalance of under 0.2 electron followed the gradient poorly.", "Where the asymmetry is near 1, Vzz's sign and axis say little.", "The remaining notes are on the crystal's structure and ground state.", "Its orders lie further apart than couplings of spins could put them, mostly by their fillings of the 5f orbitals, so the order is in doubt."]}, "run_times": {"this_property": ["r²SCAN+rVV10 single point with electric field gradients (16 atoms, 72 k-points, spin-polarised): 3.1 min on 16 vCPUs (Intel Xeon).", "r²SCAN+rVV10 single point (16 atoms, 72 k-points, spin-polarised): 3.2 min on 16 vCPUs (Intel Xeon).", "Together these used 1.7 vCPU-hours."]}}